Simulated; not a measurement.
{"formula": "SrSnWO6", "space_group": "P-31c", "property": "electronic permittivity and Born charges", "method": {"name": "HSE06 perturbation theory, with the ions held, on the structure from r²SCAN", "program": "dft", "known_error": "In our tests of HSE06 on 19 crystals without moments, the electronic permittivity was typically 2% from the measured one, and at worst 35% too low."}, "notes": ["The indices and the reflectance, at normal incidence, hold well below the gap and above the vibrations, and the polarisability is by Clausius and Mossotti's relation. A single permittivity is a mean over directions, and the single index and the reflectance follow from the mean electronic permittivity. The principal indices are listed lowest first, and the birefringence is their spread.", "Tensors have x along a and y in the plane of a and b, and a Born tensor is that of the atom at its site's listed position, with a row for each direction of the field.", "The structure's stability wasn't tested in HSE06.", "The values leave out spin–orbit coupling.", "The remaining notes are on the crystal's structure and ground state.", "In a wide-gap oxide of Ti, V, Nb, Ta, Mo or W, the gap in r²SCAN is typically 0 to 15% below the measured edge of absorption, by our tests."], "values": {"electronic_permittivity": 3.67, "refractive_index": 1.92, "principal_refractive_indices": [1.728, 2.002, 2.002], "birefringence": 0.275, "reflectance_below_the_gap": 0.099, "electronic_polarisability_Å3_per_formula_unit": 14.7, "electronic_permittivity_tensor": [[4.01, 0, 0], [0, 4.01, 0], [0, 0, 2.99]], "born_charges_e": [{"site": "Sr", "mean": 2.76, "tensor": [[2.55, -0.23, 0], [0.23, 2.55, 0], [0, 0, 3.19]]}, {"site": "Sn", "mean": 4.0, "tensor": [[5.04, 0, 0], [0, 5.04, 0], [0, 0, 1.93]]}, {"site": "W", "mean": 6.75, "tensor": [[7.69, 0, 0], [0, 7.69, 0], [0, 0, 4.88]]}, {"site": "O", "mean": -2.25, "tensor": [[-2.54, -0.98, -0.36], [-1.07, -2.55, -0.81], [-0.19, -0.77, -1.67]]}]}, "structure": {"cell": {"a": 5.341, "c": 10.559}, "sites": [["Sr", "2b", 0, 0, 0], ["Sn", "2c", "1/3", "2/3", 0.25], ["W", "2d", "2/3", "1/3", 0.25], ["O", "12i", 0.0185, 0.3915, 0.6463]], "relaxed_in": "r²SCAN", "starting_structure": "a calculated one from the Alexandria database"}, "ground_state": {"method": "r²SCAN", "program": "dft", "energy_above_hull_meV_per_atom": 128, "magnetic_order": "none"}, "run_times": {"this_property": ["HSE06 single point (18 atoms, 12 k-points): 12 s on 16 vCPUs (Intel Xeon).", "HSE06 DFPT permittivity and Born charges with their ground state (18 atoms, 12 k-points, further k-points of its own for the field's response): 36 s on 16 vCPUs (Intel Xeon).", "Together these used 13 vCPU-minutes."]}}